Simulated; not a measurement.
{"formula": "Nb5N6", "space_group": "P6_3/mcm", "property": "core-level shift in X-ray photoemission", "of": {"line": "Nb 3d", "reference": "niobium, in space group 229"}, "method": {"name": "r²SCAN without spin–orbit coupling, with a core electron lifted to the Fermi level on one atom in a supercell of 66 atoms, and the valence electrons relaxed (ΔSCF). Our own script subtracts the reference crystal's result", "program": "VASP 6.6.1", "known_error": "In our tests on 43 lines of metals it missed the measured shifts by 0.3 eV on average, and Pd's and Pt's in intermetallics were about 0.6 too high."}, "notes": ["The sites of Nb are numbered as the structure lists them, and a value without a site is the mean over its atoms.", "A positive shift is a higher binding energy than the reference's. The initial-state part is from the level's depth in the ground state, and the screening part is positive where the hole is screened less well than in the reference. Satellites, vibrations and surfaces are left out.", "The level's depth is from the crystal's own cell, and the screening part from two runs of the supercell with the same settings, with the hole and without. There the hole's atom is a species of its own, and the others may have softer PAW files.", "The reference was calculated at its measured structure."], "structure": {"cell": {"a": 5.21, "c": 10.405}, "sites": [["Nb", "4d", "1/3", "2/3", 0], ["Nb", "6g", 0.3244, 0, 0.25], ["N", "12k", 0.3414, 0, 0.6221]], "relaxed_in": "r²SCAN", "starting_structure": "a measured one from the Crystallography Open Database"}, "values": {"binding_energy_from_the_fermi_level_eV": 204.52, "binding_energy_shift_eV": 2.22, "initial_state_part_eV": 2.18, "screening_part_eV": 0.04, "binding_energy_from_the_fermi_level_by_site_eV": {"Nb1": 204.74, "Nb2": 204.37}, "binding_energy_shift_by_site_eV": {"Nb1": 2.44, "Nb2": 2.07}, "initial_state_part_by_site_eV": {"Nb1": 2.7, "Nb2": 1.84}, "screening_part_by_site_eV": {"Nb1": -0.26, "Nb2": 0.23}, "counted_from": "the Fermi level", "reference_counted_from": "the Fermi level"}, "ground_state": {"method": "r²SCAN", "program": "our DFT code", "energy_above_hull_meV_per_atom": 0, "magnetic_order": "none"}, "run_times": {"this_property": ["VASP, r²SCAN ground state with its core levels, 2 runs: 19 s (1 atom, 23×23×23 k-mesh) and 5.6 min (22 atoms, 500 k-points) on 16 vCPUs (AMD EPYC).", "VASP, r²SCAN ΔSCF core-level binding energy from a ground state and a core-hole run, 3 runs: from 7.2 min (27 atoms, 4×4×4 k-mesh) to 14 min (66 atoms, 48 k-points) on 16 vCPUs (AMD EPYC), summing to 33 min.", "Together these used 10 vCPU-hours.", "Its runs, timed or not, include those on its reference."]}}